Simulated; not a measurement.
{"fragment": "cyclo[C(CH2CH3)CH2CH2CH2CH2CH2]", "formula": "C8H15", "face": "Ru(0001)", "about": "Part of a network of reactions for the thermal atomic layer deposition of Ru on itself. The slab was cut from the crystal at rev-vdW-DF2's lattice (a = 2.711, c = 4.276 Å), and is 6.4 Å thick, with its lowest 50% of atoms held. In rev-vdW-DF2's tests of this slab with Cl, CO and an adatom, a finer k-mesh than the energies' moved an energy of adsorption by up to 0.01 eV (0.5%), a wider cell (where the site was the same) by 0.01 eV (0.6%), and more held layers by 0.07 eV (3.3%), where the percentages are of those energies' mean size.", "method": "Plane-wave PAW DFT. rev-vdW-DF2 made the structures and vibrations, from starts that learned potentials proposed, and r²SCAN+rVV10, optB88-vdW and RPBE are single points on those structures. optB88-vdW is close kin to rev-vdW-DF2, so their agreement shows little, and RPBE has no dispersion, so it binds large fragments too weakly. A star marks what is adsorbed. Each fragment is alone in its cell on a clean face, where a film that grows is crowded and rough. Energies are electronic, with no zero-point energy unless they say so. The slab is Ru64, with its lowest 32 atoms held, in a cell of 1.02 nm² by 25 Å, with a dipole correction. Its k-mesh is 2×2 shifted for structures and 3×3 shifted for energies, which are extrapolated from a Gaussian smearing of 0.2 eV. Each energy had a search for lower electronic states. rev-vdW-DF2's also tested for a magnet, and the other methods have spin only where it found one. Free molecules and solids were relaxed in rev-vdW-DF2 too, in cells and meshes of their own, and each method has one cutoff for them and the slab. Atoms count as bonded within 1.22 times the sum of their covalent radii plus 0.1 Å, and hollows of different stacking aren't told apart. Wavenumbers are with the slab held still, so by the reduced mass the stretch of a bond to one of its atoms is too low, by up to about half where that atom is much the lighter.", "search": "The learned potential PET-MAD relaxed 64 starts, which were made by docking it at random sites. It then tried 32 changes to the lowest. Another learned potential relaxed 96 more starts. DFT relaxed 4 of the proposed structures.", "known_errors": ["Against 9 binding energies of H, O and small molecules on Ru, Rh and Ir, derived from measurements, the mean absolute error was 0.33 eV (29% of the mean size) in rev-vdW-DF2, 0.49 (43%) in r²SCAN+rVV10, 0.33 (29%) in optB88-vdW and 0.29 (25%) in RPBE. In rev-vdW-DF2, all of them were too strong. RPBE's error is mostly that of NH₃ and two alkanes, which it binds too weakly or not at all. In rev-vdW-DF2, 7 differences between them of over 0.2 eV (0.61 on average) were 25% off, and 100% had the right sign. So rev-vdW-DF2 missed our pass mark (0.2 eV and 25%, with differences under 50% off and 85% right in sign). Trends between faces are barely tested. No measured case had a halogen, a precursor or a large ligand, or was on Mo or a compound.", "A random 75 early fragments were searched again, about three times as hard and from another seed. In rev-vdW-DF2 that found a state over 0.1 eV lower (3% of a mean formation energy) in 6 of them, by at most 0.8 eV. The larger ones among them had had about 50 to 65 starts on PET-MAD, where later ones have 112."], "formation_energy_eV": {"reaction": "8 CH4(g) → cyclo[C(CH2CH3)CH2CH2CH2CH2CH2]* + 8.5 H2(g)", "rev-vdW-DF2": 4.79, "r²SCAN+rVV10": 5.24, "optB88-vdW": 4.8, "RPBE": 7.99, "range": "3.20 eV, 56% of their mean size (0.45 eV without RPBE)", "signs": "agree"}, "in_rev-vdW-DF2": {"bonded": "C to 1 Ru", "bonds_to_the_slab_Å": {"C8–Ru(s)": [2.22]}, "own_bonds_Å": {"C1–C5": 1.54, "C5–C8": 1.53, "C8–C9": 1.54, "C9–C12": 1.52, "C12–C15": 1.52, "C15–C18": 1.52, "C8–C21": 1.54, "C18–C21": 1.52}, "bader_charge_e": -0.15, "bader_charges_e": {"C1": 0.02, "C5": 0.03, "C8": -0.12, "C9": 0.03, "C12": 0.05, "C15": 0.05, "C18": 0.05, "C21": 0.03}, "work_function_eV": {"clean": 5.3, "with_it": 4.04}, "d_band_centre_of_the_bonded_atoms_when_clean_eV": -1.46, "largest_move_of_a_slab_atom_Å": 0.07, "wavenumbers_cm-1": "43 67 76 135 151 158 179 179 230 289 291 351 354 420 437 473 555 713 725 788 809 838 853 888 896 949 972 991 1021 1032 1050 1065 1078 1093 1162 1173 1199 1218 1222 1250 1284 1296 1310 1320 1323 1329 1344 1349 1350 1391 1397 1424 1434 1442 2495 2529 2594 2610 2753 2763 2850 2855 2906 2948 2964 2966 2968 3015 3021", "poses_and_their_eV_above_it_on_the_structures_mesh": [["C to 1 Ru", 0.0], ["H to 1 Ru (×2); C to 1 Ru", 0.06], ["C to 1 Ru; H to 1 Ru", 0.08]], "structure_Å": "C1 0.00 0.00 3.86; H2 -0.90 -0.29 4.42; H3 0.01 1.10 3.78; H4 0.88 -0.30 4.44; C5 0.02 -0.61 2.45; H6 0.94 -0.16 1.98; H7 -0.91 -0.17 1.96; C8 0.02 -2.13 2.27; C9 1.27 -2.73 2.93; H10 1.37 -2.33 3.96; H11 2.19 -2.38 2.40; C12 1.27 -4.24 3.05; H13 2.19 -4.59 3.55; H14 1.34 -4.73 2.03; C15 0.02 -4.78 3.72; H16 0.02 -5.88 3.71; H17 0.01 -4.46 4.78; C18 -1.24 -4.24 3.04; H19 -1.29 -4.73 2.02; H20 -2.16 -4.60 3.53; C21 -1.24 -2.73 2.92; H22 -1.35 -2.33 3.95; H23 -2.16 -2.38 2.38; Ru(s) 0.03 -2.38 0.07"}, "run_times": ["a search for a fragment's poses with the learned potential PET-MAD (87 atoms): 261 s on 16 vCPUs (AMD EPYC).", "relaxations with a learned potential, and not DFT (87 atoms): 15 s on one shared H100.", "rev-vdW-DF2 relaxation of a slab, 5 runs (64 to 87 atoms): 29 to 215 s each on 16 vCPUs (AMD EPYC).", "rev-vdW-DF2 single point on a slab, with a search for lower electronic states, 3 runs (64 to 87 atoms): 18 to 319 s each on 16 vCPUs (AMD EPYC).", "r²SCAN+rVV10 single point on a slab, with a search for lower electronic states, 2 runs (64 to 87 atoms): 115 to 154 s each on 16 vCPUs (AMD EPYC).", "optB88-vdW single point on a slab, with a search for lower electronic states, 2 runs (64 to 87 atoms): 35 to 55 s each on 16 vCPUs (AMD EPYC).", "RPBE single point on a slab, with a search for lower electronic states, 2 runs (64 to 87 atoms): 31 to 48 s each on 16 vCPUs (AMD EPYC).", "rev-vdW-DF2 force constants of an adsorbate by finite differences in the DFT code, 4 runs (87 atoms): 388 to 462 s each on 16 vCPUs (AMD EPYC)."]}